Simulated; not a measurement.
{"formula": "YNi2B2C", "space_group": "I4/mmm", "property": "the elastic constants, and the bulk, shear and Young's moduli, in HSE06+D3", "method": {"name": "small strains in HSE06, starting from the crystal as relaxed in HSE06+D3", "program": "dft", "run_in": "HSE06+D3", "as_run": ["The DFT code strained the relaxed crystal in HSE06+D3. Its stresses are corrected for a coarse k-mesh by runs of r²SCAN+rVV10. r²SCAN+rVV10 has next to no gap there, so a second coarse mesh checks that correction."], "in_general": "The crystal is relaxed in HSE06, with D3 dispersion if its ground state is in HSE06+D3 or has layers, chains or molecules, and strained slightly along each independent direction, in its magnetic order. Each cell's atoms are relaxed on a coarse k-mesh, and r²SCAN's change of stress on a fine one corrects for that, except in magnetic, correlated or nearly gapless insulators. The moduli are Hill's means at 0 K. The DFT code relaxes the crystal and each strained cell's atoms, and gives the stresses. Our own scripts combine them and fit the constants."}, "notes": ["The DFT code strained the relaxed crystal in HSE06+D3. Its stresses are corrected for a coarse k-mesh by runs of r²SCAN+rVV10. r²SCAN+rVV10 has next to no gap there, so a second coarse mesh checks that correction."], "structure": {"cell": {"a": 3.506, "c": 10.053}, "sites": [["Y", "2a", 0, 0, 0], ["Ni", "4d", 0, 0.5, 0.25], ["B", "4e", 0, 0, 0.3526], ["C", "2b", 0, 0, 0.5]], "relaxed_in": "HSE06+D3", "starting_structure": "a calculated one from the Materials Project"}, "values": {"bulk_modulus_in_HSE06+D3_in_GPa": 209, "shear_modulus_in_HSE06+D3_in_GPa": 81, "Young's_modulus_in_HSE06+D3_in_GPa": 215}, "notes_on_the_results": {"notes": ["Elastic constants in GPa (atoms relaxed under strains of about 2%, x along a and y in the plane of a and b): C₁₁ = 318, C₁₂ = 150, C₁₃ = 168, C₃₃ = 272, C₄₄ = 71.6, C₆₆ = 140.", "A polycrystal, by Hill's mean: bulk modulus 209 GPa, shear modulus 81.1 GPa, Young's modulus 215 GPa, Poisson's ratio 0.33.", "With 432 k-points on the coarse mesh in place of 243, the bulk and shear moduli are 209 and 79.8 GPa, and single strains' stiffnesses move by up to 6%.", "Held at HSE06+D3's lattice and not its own, and with its atoms relaxed, r²SCAN+rVV10 gives a bulk modulus of 228 GPa and a shear modulus of 82.4 GPa."], "on_the_method": {"caveats": ["With 432 k-points on the coarse mesh in place of 243, the bulk and shear moduli are 209 and 79.8 GPa, and single strains' stiffnesses move by up to 6%."]}}, "run_times": {"this_calculation": ["r²SCAN+rVV10 relaxation in a fixed cell for the elastic constants, 5 runs (6 atoms, 19×19×19 k-mesh): from 22 s (3 steps) to 1.7 min (5 steps) on 16 vCPUs (AMD EPYC), summing to 4.9 min.", "HSE06+D3 relaxation in a fixed cell for the elastic constants, 4 runs (6 atoms, 243 k-points): from 39 s (3 steps) to 1.9 min (5 steps) on 16 vCPUs (AMD EPYC), summing to 5.4 min.", "r²SCAN+rVV10 single point for the elastic constants, 8 runs (6 atoms): from 9 s (243 k-points) to 13 s (432 k-points) on 4 vCPUs (Intel Xeon), summing to 83 s.", "r²SCAN+rVV10 single point for the elastic constants, 4 runs (6 atoms, 19×19×19 k-mesh): 13 to 26 s each on 16 vCPUs (AMD EPYC), summing to 75 s.", "HSE06+D3 single point for the elastic constants, 4 runs (6 atoms, 432 k-points): 40 to 86 s each on 16 vCPUs, summing to 4.2 min.", "Together these used 4.3 vCPU-hours."]}}